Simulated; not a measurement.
{"step": "O3* → O2* + O*", "face": "Ni(111)", "about": "Part of a network of reactions for the thermal atomic layer deposition of Ni on itself. The slab was cut from the crystal at rev-vdW-DF2's lattice (a = 3.497 Å), and is 6.1 Å thick, with its lowest 50% of atoms held. It's a magnet in rev-vdW-DF2, with up to 0.7 μB on an atom, and the learned potentials that proposed its structures take no spin. In rev-vdW-DF2's tests of this slab with Cl, CO and an adatom, a finer k-mesh than the energies' moved an energy of adsorption by up to 0.01 eV (0.8%), a wider cell (where the site was the same) by 0.007 eV (0.4%), and more held layers by 0.01 eV (0.6%), where the percentages are of those energies' mean size. r²SCAN+rVV10 makes the clean slab a stronger magnet than rev-vdW-DF2 does (0.81 μB an atom against 0.65), and can stand apart on it: counted from CH₄ and H₂, it puts a C atom 0.48 eV higher, against at most 0.13 on the pure metals without spin.", "method": "Plane-wave PAW DFT in our DFT code. rev-vdW-DF2 made the structures and vibrations, from starts that learned potentials proposed, and r²SCAN+rVV10, optB88-vdW and RPBE are single points on those structures. optB88-vdW is close kin to rev-vdW-DF2, so their agreement shows little, and RPBE has no dispersion, so it binds large fragments too weakly. A star marks what is adsorbed. Each fragment is alone in its cell on a clean face, where a film that grows is crowded and rough. Energies are electronic, with no zero-point energy unless they say so. The slab is Ni64, with its lowest 32 atoms held, in a cell of 0.85 nm² by 22.5 Å, with a dipole correction. Its k-mesh is 2×2 shifted for structures and 3×3 shifted for energies, which are extrapolated from a Gaussian smearing of 0.2 eV. Each energy had a search for lower electronic states. rev-vdW-DF2's also tested for a magnet, and the other methods have spin only where it found one. Wavenumbers are with the slab held still, so by the reduced mass the stretch of a bond to one of its atoms is too low, by up to about half where that atom is much the lighter. Reactants and products are each at their lowest found, and apart, from runs that aren't among those timed here. For a metal complex that any cycle doses, a whole silane, H2, O2, O3 and N2O, that is only among the forms in which it lands from the gas. Free molecules and solids were relaxed in rev-vdW-DF2 too, in cells and meshes of their own, and each method has one cutoff for them and the slab. Atoms count as bonded within 1.22 times the sum of their covalent radii plus 0.1 Å, and hollows of different stacking aren't told apart.", "search": "The learned potential PET-MAD began 18 scans and 40 guesses with the bonds half made, and refined the lowest, which it also tried at 24 other places. Another learned potential climbed from 32 copies of the lowest tops. A second search began from a low pose of O3* that DFT had relaxed. DFT tried 2 of the lowest paths, and a lower one may exist. Moves between sites and conformers are taken to be faster than the step. One calculator jumped between all these structures, which is the likely cause of any warning on its trajectory's energy.", "known_errors": ["Against 15 barriers of small molecules on Ru, Rh, Ir and NiAl, derived from measurements (three are those of functionals that match molecular beams, one of them RPBE), the mean absolute error was 0.41 eV (46% of the mean size) in rev-vdW-DF2, 0.50 (55%) in r²SCAN+rVV10, 0.35 (39%) in optB88-vdW and 0.16 (18%) in RPBE. On average rev-vdW-DF2 put the 7 from the gas 0.56 eV (77%) too low, the 5 splittings on the surface 0.29 eV (31%) too low and the 3 recombinations 0.28 eV (22%) too high. In rev-vdW-DF2, 29 differences between them of over 0.2 eV (0.87 on average) were 58% off, and 86% had the right sign. So rev-vdW-DF2 missed our pass mark (0.2 eV and 25%, with differences under 50% off and 85% right in sign). RPBE met it. Trends between faces are barely tested. No measured case had a halogen, a precursor or a large ligand, or was on Mo or a silicide.", "A random 162 steps were searched again on PET-MAD alone, about three times as hard and from another seed. In rev-vdW-DF2 its top was over 0.1 eV lower (about 14% of a typical barrier) in 24, and that much higher in 11. Only 10 of the lower ones were converged saddles that lead to the products, and those were at most 0.5 eV lower.", "As a test of the program alone, VASP made r²SCAN+rVV10 single points on the same structures for 1099 steps of smaller fragments without spin. Its barriers differed from our DFT code's by a mean 0.004 eV (0.6% of their mean size), and by at most 0.03."], "outcome": "On the lowest proposed path DFT found no saddle, and its start relaxed straight to the products. The top is no stationary point: DFT relaxed it with its reacting coordinates held where PET-MAD's path was highest, and with springs on any other bond within the adsorbate that was about to part.", "in_rev-vdW-DF2": {"apart": {"O3*": "O to 2 Ni (×2)", "O*": "O to 3 Ni", "O2*": "O to 2 Ni; O to 1 Ni"}, "along_the_path": {"top": {"eV_against_the_top_on_the_structures_mesh": 0.0, "parting_O2–O3_Å": 1.48, "bonded": "O to 2 Ni (×2)"}, "after": {"eV_against_the_top_on_the_structures_mesh": -5.01, "parting_O2–O3_Å": 3.17, "bonded": "O to 3 Ni (×3)"}}, "at_the_top": {"bonds_to_the_slab_Å": {"O1–Ni(s)": [1.89, 1.98], "O3–Ni(s)": [1.89, 1.97]}, "own_bonds_Å": {"O1–O2": 1.48, "O2–O3": 1.48}, "bader_charge_e": -1.07, "bader_charges_e": {"O1": -0.52, "O2": -0.03, "O3": -0.52}, "work_function_eV": {"clean": 5.33, "with_it": 5.72}, "d_band_centre_of_the_bonded_atoms_when_clean_eV": -1.46, "moment_of_the_cell_μB": {"clean": 41.45, "with_it": 41.81}, "largest_move_of_a_slab_atom_Å": 0.16, "wavenumbers_cm-1": "347i 131 144 269 315 341 404 496 656", "structure_Å": "O1 0.00 0.00 1.54; O2 0.42 -1.13 2.40; O3 0.87 -2.26 1.54; Ni(s) -1.39 -0.04 0.14; Ni(s) 1.09 0.09 0.00; Ni(s) -0.21 -2.27 -0.01; Ni(s) 2.26 -2.13 0.15"}}, "notes": ["Past the top further bonds part, to give 3 O*, so the path doesn't end at the equation's products, and any backward rate follows only from detailed balance."], "doubts": ["Some of these results are doubtful; see the notes after them."], "notes_on_the_results": {"doubts": ["O3* has an imaginary mode, of 322i cm⁻¹, so a lower structure may lie near.", "On PET-MAD the molecule broke as it landed in 111 of 112 tries, so it probably also has a faster way to split than this one."]}, "run_times": ["a search for a fragment's poses with the learned potential PET-MAD (67 atoms): 989 s on 16 vCPUs (Intel Xeon).", "a search for a step's saddles with the learned potential PET-MAD, 2 runs (67 atoms): 1,024 to 1,560 s each on 16 vCPUs (AMD EPYC, Intel Xeon).", "rev-vdW-DF2 search for a saddle and its ends in our DFT code, with the learned potential PET-MAD choosing the steps, 3 runs (67 atoms): 2,313 to 6,330 s each on 16 vCPUs (Intel Xeon).", "rev-vdW-DF2 relaxation of a slab in our DFT code (64 atoms): 78 s on 16 vCPUs (AMD EPYC).", "rev-vdW-DF2 single point on a slab in our DFT code, with a search for lower electronic states, 3 runs (64 to 67 atoms): 145 to 246 s each on 16 vCPUs (AMD EPYC, Intel Xeon).", "r²SCAN+rVV10 single point on a slab in our DFT code, with a search for lower electronic states, 2 runs (64 to 67 atoms): 550 to 1,459 s each on 16 vCPUs (Intel Xeon).", "optB88-vdW single point on a slab in our DFT code, with a search for lower electronic states, 2 runs (64 to 67 atoms): 158 to 240 s each on 16 vCPUs (AMD EPYC, Intel Xeon).", "RPBE single point on a slab in our DFT code, with a search for lower electronic states, 2 runs (64 to 67 atoms): 316 to 350 s each on 16 vCPUs (Intel Xeon).", "searches for saddles and their ends with a learned potential, and not DFT (67 atoms): 20 s on one shared H100.", "rev-vdW-DF2 force constants of an adsorbate by finite differences in our DFT code (67 atoms): 793 s on 16 vCPUs (Intel Xeon)."]}